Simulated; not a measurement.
{"formula": "Sr2PdAg3Zn4", "space_group": "P-4m2", "property": "electric field gradients and quadrupole couplings", "method": {"name": "r²SCAN", "program": "our DFT code", "known_error": "In our tests on 74 crystals, 83 quadrupole couplings of various elements lay typically 10% from the measured ones, and within 25% four times in five, though small ones can be far off."}, "notes": ["The gradients are for atoms at rest. Vzz is the tensor's principal value of largest size. A coupling is the size of eQVzz/h, for the isotope's tabulated quadrupole moment Q (Stone, IAEA, INDC(NDS)-0833, 2021). A site's number counts its element's sites in the structure's order.", "The gradient at Pd is what is left of large parts that cancel. In our repeats of gradients over 0.3 × 10²¹ V/m² that passed our other checks, our DFT code's and VASP's sizes differed by over a quarter at 3 of 36 sites of Pd and 12 of 55 of Pt."], "caution": "Some of these results are doubtful; see the notes after them.", "values": {"sites": {"Sr": {"Vzz_1e21_V_per_m2": -0.47, "asymmetry": 0.22, "isotope": "87Sr", "quadrupole_coupling_size_MHz": 3.45, "highest_NQR_line_MHz": 0.573}, "Pd": {"Vzz_1e21_V_per_m2": 4.73, "asymmetry": 0.0, "isotope": "105Pd", "quadrupole_coupling_size_MHz": 75.4, "highest_NQR_line_MHz": 22.6}, "Ag1": {"Vzz_1e21_V_per_m2": 8.75, "asymmetry": 0.0}, "Ag2": {"Vzz_1e21_V_per_m2": -2.69, "asymmetry": 0.17}, "Zn1": {"Vzz_1e21_V_per_m2": 1.46, "asymmetry": 0.0, "Vzz_axis": "along c", "isotope": "67Zn", "quadrupole_coupling_size_MHz": 4.29, "highest_NQR_line_MHz": 1.29}, "Zn2": {"Vzz_1e21_V_per_m2": 1.59, "asymmetry": 0.0, "Vzz_axis": "along c", "isotope": "67Zn", "quadrupole_coupling_size_MHz": 4.69, "highest_NQR_line_MHz": 1.41}, "Zn3": {"Vzz_1e21_V_per_m2": 2.15, "asymmetry": 0.41, "Vzz_axis": "at right angles to c", "isotope": "67Zn", "quadrupole_coupling_size_MHz": 6.33, "highest_NQR_line_MHz": 1.84}}}, "structure": {"cell": {"a": 4.539, "c": 10.277}, "sites": [["Sr", "2g", 0, 0.5, 0.2429], ["Pd", "1a", 0, 0, 0], ["Ag", "1b", 0.5, 0.5, 0], ["Ag", "2g", 0, 0.5, 0.6289], ["Zn", "1c", 0.5, 0.5, 0.5], ["Zn", "1d", 0, 0, 0.5], ["Zn", "2g", 0, 0.5, 0.8815]], "relaxed_in": "r²SCAN", "starting_structure": "a calculated one from the Alexandria database"}, "ground_state": {"method": "r²SCAN", "program": "our DFT code", "energy_above_hull_meV_per_atom": 57, "magnetic_order": "none"}, "notes_on_the_results": {"notes": ["At Zn1, a coarser mesh of k-points changes the gradient by 6%.", "At Sr, Pd, Ag1 and Ag2, a coarser mesh of k-points may change the gradient by up to a quarter, or by 0.04 × 10²¹ V/m² where it is small."]}, "run_times": {"this_property": ["Our DFT code, r²SCAN single point with electric field gradients, 2 runs (10 atoms): 22 s (968 k-points) and 28 s (1,960 k-points) on 16 vCPUs (AMD EPYC)."]}}